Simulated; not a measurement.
{"formula": "ZnInGaO4", "crystal": "ordered InGaZnO4", "space_group": "R3m", "property": "how much a point defect lowers the lattice thermal conductivity", "of": {"defect": "Si on Ga's site", "site": "3a (0, 0, 0.4313)", "charge": 1, "unpaired_electrons": 0, "guest's_distance_from_that_site_in_r²SCAN_Å": 0.03, "masses_amu": {"Si": 28.1, "Ga": 69.7}, "1e20_per_cm3_as_percent_of_the_atoms": 0.12}, "series": ["Defects on Ga's site in ordered InGaZnO4, at a charge of +1, as scatterers of heat", "Si on Ga's site in ordered InGaZnO4, at each charge, as a scatterer of heat", "Si on Ga's site in different crystals, at a charge of +1, as a scatterer of heat"], "method": {"programs": "VASP 6.6.1 for the forces, phono3py 4.13 for three-phonon scattering and the Boltzmann equation, FourPhonon 1.3 for four-phonon scattering, and our own scripts for the sum over the three lowest branches, isotope scattering (by Tamura's formula), relaxations, force constants and T-matrix", "steps": ["The defect's spin and starting structure were taken from a separate search of ours in VASP, among several structures. By that search's energies in r²SCAN, set against HSE06's band edges, this is its stable charge for Fermi levels from 0 to 3 eV above the valence-band top, in a gap of 3.03 eV.", "It was relaxed in r²SCAN in supercells of 63 and 175 sites, and from r²SCAN's structure in HSE06 and in PBEsol in 63, each at that method's own lattice constants, in a uniform background charge. Its distances and stretching constants are given for the large supercell in r²SCAN, and for the small one in the other two.", "In each of those, force constants were calculated for the guest and its first neighbours, and for any far-moved or spin-bearing atoms and their neighbours, by moves of ±0.02 Å, with symmetry used for equivalent atoms. In r²SCAN's small supercell that was done for the nearest 15 atoms, out to about the second neighbours, and every method takes the outer ones' part from there. HSE06 and PBEsol take the change from the small supercell to the large one from r²SCAN. Further out, to about 9 Å, the change in the force constants comes from the defect's strain and the pure crystal's third-order constants.", "Each phonon's rate of scattering is the T-matrix's, which holds to all orders for one defect in an endless crystal (after Mingo and others, 2010). It's averaged over the defect's orientations, multiplied by the concentration, and added to the phonon's other rates. A rate that is given for a frequency is a weighted mean over the phonons within about 12% of it, each scaled to it as the fourth power (or within about 20% and as the square, for the pure crystal's). So near a sharp resonance it can be far from the rate at that very frequency. Mass and bonds interfere, so their separate parts don't add up to the whole. A resonance here is a frequency at which one scattering channel's phase shift rises through an odd multiple of π/2, where that channel scatters as strongly as it can. It may be sharp or very broad, and is counted only if the shift goes on by at least 0.1π before it falls back. The shifts are found with the crystal's spectrum smoothed over about 0.2% of its highest frequency, so a resonance that needs a sharper feature of that spectrum, such as a flat band's edge, isn't counted. In 200 tests on coarser grids of frequencies and wavevectors, 96% gave the same result within 3%. In the others the lowest resonance moved by up to 60%, or was found on only one grid.", "The pure crystal was relaxed in each method, at 0 K and with no thermal expansion. HSE06's was relaxed in r²SCAN with the hybrid's change in the forces and stress added, as found in a supercell of 63 atoms.", "Its harmonic force constants come from moving each atom by ±0.02 Å, in r²SCAN in a supercell of 224 atoms. HSE06's and PBEsol's are those, plus the method's own difference from r²SCAN in 63 atoms. Each supercell has one k-point, away from Γ, and a cutoff of 420 eV. The dipoles' long-range part has VASP's Born charges in PBEsol, and the electronic permittivity in r²SCAN from our DFT code. It's multiplied by 1.07 in HSE06 and 0.89 in PBEsol, as fitted to their distant force constants.", "Its third- and fourth-order constants were fitted to the forces in small, randomly shaken supercells, in r²SCAN and in PBEsol. HSE06 has no fit of its own. It takes r²SCAN's, with the third order multiplied by 0.97, the ratio of the two methods' cubic forces in one shaken supercell.", "The conductivity is the lattice's alone, with three-phonon, four-phonon and natural isotope scattering, and is a mean over directions unless one is named. Relaxation times were summed over a mesh of 4,761 wavevectors, except in the three lowest branches, which our own script summed over 6,000 distinct ones that crowd towards Γ. There the three- and four-phonon rates are interpolated, with the three-phonon ones near Γ calculated on meshes two and four times as fine. For longer waves than were calculated, both are taken to fall as the square of the frequency. What the full solution of the Boltzmann equation adds to the relaxation times' result was taken from a mesh of 729 wavevectors, and the tunnelling between branches was added."], "known_error": "This method missed our pass mark against measurements at 300 K. For 11 impurities that give few free carriers, r²SCAN's added thermal resistivity is typically off by a factor of 1.6, either way, where the mark was 1.5. The worst three are off by 2.5 to 3, and the conductivity itself typically by 22%. Of 21 pairs of their samples that differ clearly, 15 are in the right order. A twelfth impurity gave no result. No oxide is in that check. It's much worse for dopants that give free carriers. For five in Si, 3C-SiC and GaN, the measured added resistivity is typically four times r²SCAN's, and can be far more, probably because the carriers' own scattering is left out. So these values aren't those of a crystal with that many free carriers. The change in the force constants is cut off beyond the nearest atoms, in every method alike. Against r²SCAN's own forces for a frozen sound wave, on ten dopants, that put the bonds' part of the scattering off by about 10% in the middle of the acoustic band, and by a typical factor of 1.5 (2.7 at worst) at the lowest frequencies tested, either way. Against published calculations of 12 defects, r²SCAN's added resistivity is within 40% for nine. For three shallow dopants it's about two to four times smaller than theirs, which we haven't explained."}, "results": {"r²SCAN": {"mean_conductivity_at_300_K_without_free_carriers_W_per_m_K": {"pure": 24.6, "1e17 per cm³": 24.6, "1e18 per cm³": 24.6, "1e19 per cm³": 24.5, "1e20 per cm³": 23.3, "1e21 per cm³": 18.0}, "defects_per_cm3_that_lower_it_by": {"a tenth": 2.2e+20, "half": "over 1e21"}, "with_1e20_defects_per_cm3": {"fall_at_300_K_percent": 5.3, "added_thermal_resistivity_at_300_K_m_K_per_kW": 2.3, "conductivity_at_300_K_with_part_of_the_scattering_W_per_m_K": {"the change of mass alone": 24.1, "the change of the bonds alone": 23.6}, "other_conductivities_W_per_m_K": {"across c, at 300 K": {"pure": 27.8, "with_defects": 26.2}, "along c, at 300 K": {"pure": 18.2, "with_defects": 17.6}, "at 200 K": {"pure": 43.5, "with_defects": 39.8}, "at 400 K": {"pure": 17.2, "with_defects": 16.6}, "at 600 K": {"pure": 10.6, "with_defects": 10.4}, "with boundaries that limit free paths to 20 nm, at 300 K": {"pure": 5.76, "with_defects": 5.41}, "with boundaries that limit free paths to 100 nm, at 300 K": {"pure": 10.4, "with_defects": 9.67}, "with boundaries that limit free paths to 1000 nm, at 300 K": {"pure": 17.0, "with_defects": 15.8}}, "below_which_half_of_the_heat_is_carried_by_relaxation_times_at_300_K": {"frequency_THz": {"pure": 1.7}, "free_path_nm": {"pure": 180}}, "mean_scattering_rates_of_phonons_at_300_K_per_ns": {"0.5 THz": {"by_the_defects": 0.0047, "by_their_mass_alone": 0.0021, "by_their_bonds_alone": 0.0026, "in_the_pure_crystal": 1.8}, "1 THz": {"by_the_defects": 0.075, "by_their_mass_alone": 0.033, "by_their_bonds_alone": 0.041, "in_the_pure_crystal": 8.0}, "1.5 THz": {"by_the_defects": 0.41, "by_their_mass_alone": 0.18, "by_their_bonds_alone": 0.23, "in_the_pure_crystal": 21}, "2 THz": {"by_the_defects": 1.5, "by_their_mass_alone": 0.44, "by_their_bonds_alone": 1.0, "in_the_pure_crystal": 37}, "3 THz": {"by_the_defects": 27, "by_their_mass_alone": 0.76, "by_their_bonds_alone": 25, "in_the_pure_crystal": 130}, "4 THz": {"by_the_defects": 12, "by_their_mass_alone": 2.5, "by_their_bonds_alone": 9.8, "in_the_pure_crystal": 170}}}, "lowest_resonance": {"frequency_THz": 5.4}, "the_guest's_neighbours": [{"to": "3 O", "distance_Å": 1.72, "stretching_constant_eV_per_Å2": 11.6}, {"to": "1 O", "distance_Å": 1.8, "stretching_constant_eV_per_Å2": 3.8}, {"to": "1 O", "distance_Å": 1.84, "stretching_constant_eV_per_Å2": 2.5}], "Ga's_neighbours_in_the_pure_crystal": [{"to": "3 O", "distance_Å": 1.92, "stretching_constant_eV_per_Å2": 7.7}, {"to": "1 O", "distance_Å": 1.95, "stretching_constant_eV_per_Å2": 5.6}, {"to": "1 O", "distance_Å": 1.97, "stretching_constant_eV_per_Å2": 5.3}], "principal_stiffnesses_against_moving_that_atom_alone_eV_per_Å2": {"Si": [18.4, 35.3, 35.3], "Ga in the pure crystal": [17.6, 20.7, 20.7]}}, "HSE06": {"mean_conductivity_at_300_K_without_free_carriers_W_per_m_K": {"pure": 25.5, "1e17 per cm³": 25.5, "1e18 per cm³": 25.5, "1e19 per cm³": 25.3, "1e20 per cm³": 24.1, "1e21 per cm³": 18.7}, "defects_per_cm3_that_lower_it_by": {"a tenth": 2.2e+20, "half": "over 1e21"}, "with_1e20_defects_per_cm3": {"fall_at_300_K_percent": 5.3, "added_thermal_resistivity_at_300_K_m_K_per_kW": 2.2, "conductivity_at_300_K_with_part_of_the_scattering_W_per_m_K": {"the change of mass alone": 25.0, "the change of the bonds alone": 24.4}, "other_conductivities_W_per_m_K": {"across c, at 300 K": {"pure": 28.7, "with_defects": 27.0}, "along c, at 300 K": {"pure": 19.1, "with_defects": 18.4}, "at 200 K": {"pure": 44.8, "with_defects": 41.0}, "at 400 K": {"pure": 17.8, "with_defects": 17.1}, "at 600 K": {"pure": 11.0, "with_defects": 10.7}, "with boundaries that limit free paths to 20 nm, at 300 K": {"pure": 5.88, "with_defects": 5.5}, "with boundaries that limit free paths to 100 nm, at 300 K": {"pure": 10.7, "with_defects": 9.91}, "with boundaries that limit free paths to 1000 nm, at 300 K": {"pure": 17.4, "with_defects": 16.2}}, "below_which_half_of_the_heat_is_carried_by_relaxation_times_at_300_K": {"frequency_THz": {"pure": 1.7}, "free_path_nm": {"pure": 180}}, "mean_scattering_rates_of_phonons_at_300_K_per_ns": {"0.5 THz": {"by_the_defects": 0.0045, "by_their_mass_alone": 0.002, "by_their_bonds_alone": 0.0025, "in_the_pure_crystal": 1.7}, "1 THz": {"by_the_defects": 0.07, "by_their_mass_alone": 0.03, "by_their_bonds_alone": 0.037, "in_the_pure_crystal": 8.2}, "1.5 THz": {"by_the_defects": 0.38, "by_their_mass_alone": 0.17, "by_their_bonds_alone": 0.2, "in_the_pure_crystal": 20}, "2 THz": {"by_the_defects": 1.3, "by_their_mass_alone": 0.41, "by_their_bonds_alone": 0.83, "in_the_pure_crystal": 35}, "3 THz": {"by_the_defects": 24, "by_their_mass_alone": 0.59, "by_their_bonds_alone": 23, "in_the_pure_crystal": 120}, "4 THz": {"by_the_defects": 11, "by_their_mass_alone": 2.4, "by_their_bonds_alone": 9.7, "in_the_pure_crystal": 170}}}, "lowest_resonance": {"frequency_THz": 5.5}, "the_guest's_neighbours": [{"to": "3 O", "distance_Å": 1.72, "stretching_constant_eV_per_Å2": 11.3}, {"to": "1 O"}, {"to": "1 O", "distance_Å": 1.83, "stretching_constant_eV_per_Å2": 2.6}], "Ga's_neighbours_in_the_pure_crystal": [{"to": "3 O", "distance_Å": 1.91, "stretching_constant_eV_per_Å2": 7.0}, {"to": "2 O", "distance_Å": 1.96, "stretching_constant_eV_per_Å2": 4.8}], "principal_stiffnesses_against_moving_that_atom_alone_eV_per_Å2": {"Si": [19.0, 36.1, 36.1], "Ga in the pure crystal": [17.0, 20.2, 20.2]}}, "PBEsol": {"mean_conductivity_at_300_K_without_free_carriers_W_per_m_K": {"pure": 23.3, "1e17 per cm³": 23.3, "1e18 per cm³": 23.3, "1e19 per cm³": 23.2, "1e20 per cm³": 22.1, "1e21 per cm³": 17.2}, "defects_per_cm3_that_lower_it_by": {"a tenth": 2.3e+20, "half": "over 1e21"}, "with_1e20_defects_per_cm3": {"fall_at_300_K_percent": 5.1, "added_thermal_resistivity_at_300_K_m_K_per_kW": 2.3, "conductivity_at_300_K_with_part_of_the_scattering_W_per_m_K": {"the change of mass alone": 22.9, "the change of the bonds alone": 22.4}, "other_conductivities_W_per_m_K": {"across c, at 300 K": {"pure": 26.2, "with_defects": 24.7}, "along c, at 300 K": {"pure": 17.5, "with_defects": 16.9}, "at 200 K": {"pure": 41.0, "with_defects": 37.7}, "at 400 K": {"pure": 16.3, "with_defects": 15.7}, "at 600 K": {"pure": 10.2, "with_defects": 9.95}, "with boundaries that limit free paths to 20 nm, at 300 K": {"pure": 5.48, "with_defects": 5.14}, "with boundaries that limit free paths to 100 nm, at 300 K": {"pure": 9.81, "with_defects": 9.15}, "with boundaries that limit free paths to 1000 nm, at 300 K": {"pure": 16.0, "with_defects": 15.0}}, "below_which_half_of_the_heat_is_carried_by_relaxation_times_at_300_K": {"frequency_THz": {"pure": 1.6}, "free_path_nm": {"pure": 190}}, "mean_scattering_rates_of_phonons_at_300_K_per_ns": {"0.5 THz": {"by_the_defects": 0.0049, "by_their_mass_alone": 0.0023, "by_their_bonds_alone": 0.0026, "in_the_pure_crystal": 1.9}, "1 THz": {"by_the_defects": 0.08, "by_their_mass_alone": 0.035, "by_their_bonds_alone": 0.042, "in_the_pure_crystal": 8.4}, "1.5 THz": {"by_the_defects": 0.44, "by_their_mass_alone": 0.19, "by_their_bonds_alone": 0.23, "in_the_pure_crystal": 22}, "2 THz": {"by_the_defects": 1.7, "by_their_mass_alone": 0.46, "by_their_bonds_alone": 1.2, "in_the_pure_crystal": 40}, "3 THz": {"by_the_defects": 20, "by_their_mass_alone": 1.0, "by_their_bonds_alone": 18, "in_the_pure_crystal": 120}, "4 THz": {"by_the_defects": 16, "by_their_mass_alone": 3.8, "by_their_bonds_alone": 14, "in_the_pure_crystal": 190}}}, "lowest_resonance": {"frequency_THz": 4.7}, "the_guest's_neighbours": [{"to": "3 O", "distance_Å": 1.73, "stretching_constant_eV_per_Å2": 10.9}, {"to": "1 O"}, {"to": "1 O", "distance_Å": 1.84, "stretching_constant_eV_per_Å2": 2.9}], "Ga's_neighbours_in_the_pure_crystal": [{"to": "3 O", "distance_Å": 1.91, "stretching_constant_eV_per_Å2": 6.9}, {"to": "1 O", "distance_Å": 1.96, "stretching_constant_eV_per_Å2": 5.1}, {"to": "1 O", "distance_Å": 1.97, "stretching_constant_eV_per_Å2": 4.8}], "principal_stiffnesses_against_moving_that_atom_alone_eV_per_Å2": {"Si": [17.9, 33.3, 33.3], "Ga in the pure crystal": [16.3, 19.0, 19.0]}}}, "structure": {"host": {"cell_in_Å": {"r²SCAN": {"a": 3.317, "c": 25.809}, "HSE06": {"a": 3.313, "c": 25.837}, "PBEsol": {"a": 3.317, "c": 25.791}}, "sites_in_r²SCAN": [["Zn", "3a", 0.0, 0.0, -0.0004], ["In", "3a", 0.0, 0.0, 0.2153], ["Ga", "3a", 0.0, 0.0, 0.4313], ["O", "3a", 0.0, 0.0, 0.0973], ["O", "3a", 0.0, 0.0, 0.3548], ["O", "3a", 0.0, 0.0, 0.507], ["O", "3a", 0.0, 0.0, 0.9232]], "starting_structure": "a calculated one from the Materials Project"}, "the_guest's_place_in_r²SCAN_as_fractions_of_the_cell": [0.0, 0.0, 0.433], "nearby_atoms_in_r²SCAN_in_Å_from_the_guest_with_x_along_a_and_y_in_the_plane_of_a_and_b": [["Si", 0.0, 0.0, 0.0], ["O", -1.49, 0.86, -0.02], ["O", 0.0, -1.72, -0.02], ["O", 1.49, 0.86, -0.02], ["O", 0.0, 0.0, 1.8], ["O", 0.0, 0.0, -1.84], ["Zn", -1.63, 0.94, -2.58], ["Zn", 0.0, -1.89, -2.58], ["Zn", 1.63, 0.94, -2.58], ["Ga", 1.66, -2.85, -0.03], ["Ga", 1.64, 2.87, -0.03], ["Ga", -1.64, 2.86, -0.03], ["Ga", 3.3, -0.02, -0.03], ["Ga", -3.3, -0.02, -0.03], ["Ga", -1.66, -2.85, -0.03]]}, "notes": {"on all the methods": ["These values are for this defect alone, spread at random, with no clusters or precipitates. The higher concentrations may be far more than the crystal can dissolve.", "A charged defect comes with free carriers or with other defects that balance its charge, and their own scattering is left out, as is any heat that carriers conduct. For a shallow dopant, the free carriers can scatter more than the dopant does.", "The charge's pull on the ions is included only within the supercell. In 16 tests in r²SCAN, carrying it on to 11 Å by Coulomb's law typically raised the added resistivity by about 10% (from −4 to +21%), so it's probably a little low here, unless other charges screen that pull. The rates at the lowest frequencies typically rose by half, and at most nearly threefold, while some others fell. In 56 more tests it moved the lowest resonance by over 10% in about a tenth, and at most by a factor of two.", "Spin–orbit coupling is left out.", "In r²SCAN, the added resistivity at 1e20 per cm³ changes by under 0.1% without the finest mesh of wavevectors, by relaxation times, and by 2.7% if the second neighbours' own force constants come from the strain alone.", "The real material's atoms are disordered, which scatters phonons strongly. This ordered model conducts much better, so a defect lowers its conductivity by a larger share.", "The pure crystal's own force constants and scattering rates were calculated once beforehand, in 1,491 core-hours, which the runs below leave out.", "VASP prints its BRMIX warning once in a charged cell's first, rough run, since that starts from neutral atoms' density. That one is harmless."]}, "run_times": ["r²SCAN relaxation in VASP (63 atoms): 519 s on 16 vCPUs (AMD EPYC).", "r²SCAN force constants in VASP, 2 runs (63 atoms): 1,040 to 2,333 s each on 16 vCPUs (AMD EPYC).", "the change in the force constants, and the supercell's stability, 4 runs: 1 to 2 s each on 4 vCPUs (AMD EPYC, Intel Xeon).", "r²SCAN relaxation in VASP (175 atoms): 1,557 s on 32 vCPUs (Intel Xeon).", "r²SCAN force constants in VASP, 4 runs (175 atoms): 1,778 to 4,770 s each on 32 vCPUs (AMD EPYC, Intel Xeon).", "the T-matrix, and the Boltzmann equation in phono3py, 3 runs: 168 to 371 s each on 16 vCPUs (AMD EPYC).", "the scattering's phase shifts, for any resonances, 3 runs: 55 to 79 s each on 16 vCPUs (AMD EPYC).", "HSE06 relaxation in VASP (63 atoms): 774 s on 16 vCPUs (Intel Xeon).", "HSE06 force constants in VASP, 4 runs (63 atoms): 1,374 to 2,246 s each on 16 vCPUs (AMD EPYC, Intel Xeon).", "PBEsol relaxation in VASP (63 atoms): 262 s on 16 vCPUs (AMD EPYC).", "PBEsol force constants in VASP (63 atoms): 1,013 s on 16 vCPUs (AMD EPYC)."]}